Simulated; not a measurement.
{"formula": "Mg2V3O8", "space_group": "P6_3mc", "property": "refractive index and optical absorption", "method": {"name": "r²SCAN+U by independent particles, moved to HSE06's gap, without excitons, local fields, phonons or spin–orbit coupling", "program": "dft", "known_error": "We have no test on magnets, and in our tests on 54 other crystals with direct gaps over 1.2 eV, it missed the refractive index measured below the gap by 3% on average."}, "notes": ["HSE06 can hold up moments and open a false gap in a compound that is really a metal, as many with one d electron or a mixed valence are.", "The onsets share the error of HSE06's gap. In our tests on seven magnetic oxides of Ti or V, HSE06's gap was 0.9 to 2.2 eV wider than the measured one.", "The remaining notes are on the crystal's structure and ground state.", "r²SCAN+U can choose the wrong magnetic order, or give one to a crystal that really has none.", "A U can give moments to a compound with one d electron that really has none, as it does the metal SrVO₃, and VO₂, whose ions really pair."], "caution": "Some of these results are doubtful; see the notes after them.", "values": {"refractive_index_at_long_wavelengths": 2.24, "electronic_permittivity": 5.0, "refractive_index_at_589_nm": 2.43, "refractive_index_at_589_nm_by_polarisation": {"across c": 2.6, "along c": 2.05}, "birefringence_at_long_wavelengths": 0.365, "birefringence_at_589_nm": 0.547, "abbe_number": null, "onset_of_direct_absorption_at_1_per_μm_eV": 2.48, "onset_above_band_gap_eV": 0.0, "onset_of_direct_absorption_at_10_per_μm_eV": 2.55, "direct_absorption_at_589_nm_per_μm": 0, "efficiency_of_an_ideal_solar_cell_0.5_μm_thick_by_direct_absorption_percent": 12.9}, "structure": {"cell": {"a": 5.808, "c": 9.378}, "sites": [["Mg", "2b", "1/3", "2/3", 0], ["Mg", "2b", "1/3", "2/3", 0.4034], ["V", "6c", 0.1617, 0.8383, 0.6792], ["O", "2a", 0, 0, 0.067], ["O", "2b", "1/3", "2/3", 0.7903], ["O", "6c", 0.1641, 0.8359, 0.2765], ["O", "6c", 0.4823, 0.5177, 0.5597]], "relaxed_in": "r²SCAN+U (U = 1 eV on V)", "starting_structure": "a calculated one from the Materials Project"}, "ground_state": {"method": "r²SCAN+U", "program": "dft", "energy_above_hull_meV_per_atom": 53, "magnetic_order": "ferromagnetic", "kind_of_order_is_decided_in_this_method": false}, "notes_on_the_results": {"notes": ["Every transition is moved up by 1.55 eV, which makes the least direct gap 2.48 eV, as in HSE06. That is also its band gap.", "The transition across r²SCAN+U's least direct gap, at K, is weak: its Kane energy 2|p|²/m is 0.02 eV, as a mean over polarisations (0.03 across c and 0.00 along c). Several states lie at each end, and the Kane energy is summed over those at one end. The first transition at that point whose mean Kane energy is 1 eV or more lies 1.96 eV higher. But absorption is strong just above that gap, so the transition across the least direct gap doesn't describe the edge.", "The polarisations' onsets lie close together: their spread, from where one reaches 1 per μm to where all do, is 0.06 eV.", "Up to 9 eV, the mean ε₂, smoothed, has 6 peaks, of which the lowest in energy and the most prominent are 2.6 at 2.7 eV, 2.7 at 3.1 eV, 5.7 at 5.7 eV and 8.0 at 8.5 eV.", "The mean index rises by 0.5242 from 656 to 486 nm, for an Abbe number of 2.7, which doesn't count, since the crystal absorbs at or near those wavelengths.", "Sunlight (AM1.5G) offers 6.5 mA/cm² above the band gap of 2.48 eV, of which a film 500 nm thick on a mirror, with no reflection at its front, absorbs 6.4. With only the radiative loss of a perfect absorber with that gap, a film's efficiency would be 12.9%. That is as uncertain as the absorption near the edge.", "The shift exceeds the gap that it corrects, so the strength of the absorption near the edge is uncertain. Where that absorption is strong, the index is uncertain too, even at long wavelengths. In a magnet one shift for all transitions is crude, and those within an ion's own shell, which colour many such crystals, are missing.", "The remaining notes are on the crystal's structure and ground state.", "Another structure of this formula, one from the Materials Project in space group P31c, lies 10 meV per atom below the crystal.", "The magnetic order is undecided, since the lowest states are too close to rank with confidence."]}, "run_times": {"this_property": ["HSE06 single point with band energies (26 atoms, 48 k-points, bands at 4 k-points, spin-polarised): 3.2 min on 16 vCPUs (Intel Xeon).", "r²SCAN+U single point with independent-particle optics, 2 runs (26 atoms, 196 k-points, spin-polarised): 62 s (1 k-point for the optics, 62 empty bands) and 13 min (96 empty bands) on 16 vCPUs (AMD EPYC).", "Together these used 4.5 vCPU-hours."]}}